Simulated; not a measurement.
{"formula": "La3Ag2Al4", "space_group": "C2/m", "property": "orbital make-up of the electronic states", "method": {"name": "r²SCAN, with Löwdin's projections of the states", "program": "our DFT code", "known_error": "In our tests on 61 crystals, our DFT code and VASP agreed within 0.05 eV on a centre and 1 point on a share nine times in ten, but another choice of orbitals often changes a share by 10 to 60% of itself, and typically moves a centre by 0.1 eV, or by 0.3 for an early metal's d and 0.7 for a metal's p."}, "notes": ["Our DFT code projects the states on free atoms' orbitals, made orthogonal by Löwdin's method, and our own script averages over energy, so counts and shares are approximate.", "A shell's centre is the mean energy of the middle 80% of its filled states, over all its element's atoms, and its marks are the means around their 10% and 90% points. Its count includes its share of the bonds, so a formally empty shell has one too.", "Energies are from the Fermi level, and states are counted down to −12 eV, or −17 for La 5d and Al 3p. A shell may have gaps between its marks, so its centre is a mean and needn't be a level. Weight in a distant band can pull a mark far out, and the centre too.", "Densities of states are of both spins, and are converged to about 5%, except beside narrow peaks and in dips. Those at the Fermi level are averaged over about 0.1 eV, so beside a steep edge they take in its tail.", "The rest of the states lies in shells that aren't named, such as most elements' outer s, or in no orbital, as between the atoms. Most metals' empty p shells aren't projected on, so their neighbours' counts and shares take in part of that weight.", "The d shell of La is wide enough to take in part of the neighbours' states, so its weight in the filled states and at the Fermi level can be too high.", "The f shell of La is empty in the free atom, so its count is mixed in from other states, and its weight in the filled states and at the Fermi level depends much on the projection."], "caution": "The crystal's structure or ground state is in some doubt; see the notes after the results.", "values": {"filled_shells": {"La 5d": {"electrons_per_atom": 2.2, "centre_eV": -2.2, "lower_mark_eV": -5.6, "upper_mark_eV": -0.4}, "La 4f": {"electrons_per_atom": 0.1, "centre_eV": -1.58, "lower_mark_eV": -4.9, "upper_mark_eV": -0.3}, "Ag 4d": {"electrons_per_atom": 9.7, "centre_eV": -5.32, "lower_mark_eV": -5.8, "upper_mark_eV": -4.7}, "Al 3p": {"electrons_per_atom": 2.2, "centre_eV": -2.1, "lower_mark_eV": -5.2, "upper_mark_eV": -0.7}}, "states_at_the_fermi_level_per_eV_per_atom": 0.6, "mean_states_per_eV_per_atom_in_ranges_from_the_fermi_level": {"−1.5 to 0 eV": 0.6, "−0.3 to 0 eV": 0.4, "0 to 0.3 eV": 0.88, "0 to 1.5 eV": 0.68}, "shares_at_the_fermi_level_percent": {"La 5d": 60, "Al 3p": 21, "La 4f": 4, "Ag 4d": 2, "the rest": 13}, "states_at_the_fermi_level_per_eV_per_atom_of_its_element": {"La 5d": 1.07, "La 4f": 0.075, "Ag 4d": 0.059, "Al 3p": 0.28}}, "structure": {"cell": {"a": 11.328, "b": 4.725, "c": 8.916, "beta": 112.72}, "sites": [["La", "2a", 0, 0, 0], ["La", "4i", 0.3229, 0, 0.3467], ["Ag", "4i", 0.4063, 0, 0.7353], ["Al", "4i", 0.0194, 0, 0.3604], ["Al", "4i", 0.2591, 0, 0.9241]], "relaxed_in": "r²SCAN", "starting_structure": "a calculated one from the Alexandria database"}, "ground_state": {"method": "r²SCAN", "program": "our DFT code", "energy_above_hull_meV_per_atom": 29, "magnetic_order": "none"}, "notes_on_the_results": {"notes": ["Within 1.5 eV of the Fermi level the density of states, per eV and atom and averaged over about 0.1 eV, is highest (1.16) at the upper end of that range. Within 1.5 eV of the Fermi level it is lowest (0.21) at −0.35 eV.", "The remaining notes are on the crystal's structure and ground state.", "The crystal's relaxation moved far from the starting structure."]}, "run_times": {"this_property": ["Our DFT code, r²SCAN single point with density of states (9 atoms, 8×8×8 k-mesh, 15×15×15 k-mesh for the density of states): 89 s on 16 vCPUs (AMD EPYC)."]}}